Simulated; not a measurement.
{"step": "POF3* → PF3* + O*", "face": "Rh(100)", "about": "Part of a network of reactions for the thermal atomic layer deposition of Rh on itself. The slab was cut from the crystal at rev-vdW-DF2's lattice (a = 3.811 Å), and is 7.6 Å thick, with its lowest 60% of atoms held. In rev-vdW-DF2 its surface energy is 14% above that of the lowest face that was tried, (111). In rev-vdW-DF2's tests of this slab with Cl, CO and an adatom, a finer k-mesh than the energies' moved an energy of adsorption by up to 0.01 eV (0.6%), a wider cell (where the site was the same) by 0.007 eV (0.4%), and more held layers by 0.02 eV (1.1%), where the percentages are of those energies' mean size.", "method": "Plane-wave PAW DFT in our DFT code. rev-vdW-DF2 made the structures and vibrations, from starts that learned potentials proposed, and r²SCAN+rVV10, optB88-vdW and RPBE are single points on those structures. optB88-vdW is close kin to rev-vdW-DF2, so their agreement shows little, and RPBE has no dispersion, so it binds large fragments too weakly. A star marks what is adsorbed. Each fragment is alone in its cell on a clean face, where a film that grows is crowded and rough. Energies are electronic, with no zero-point energy unless they say so. The slab is Rh80, with its lowest 48 atoms held, in a cell of 1.16 nm² by 25 Å, with a dipole correction. Its k-mesh is 2×2 shifted for structures and 3×3 for energies, which are extrapolated from a Gaussian smearing of 0.2 eV. Each energy had a search for lower electronic states. rev-vdW-DF2's also tested for a magnet, and the other methods have spin only where it found one. Wavenumbers are with the slab held still, so by the reduced mass the stretch of a bond to one of its atoms is too low, by up to about half where that atom is much the lighter. Reactants and products are each at their lowest found, and apart, from runs that aren't among those timed here. Free molecules and solids were relaxed in rev-vdW-DF2 too, in cells and meshes of their own, and each method has one cutoff for them and the slab. Atoms count as bonded within 1.22 times the sum of their covalent radii plus 0.1 Å, and hollows of different stacking aren't told apart.", "search": "The learned potential PET-MAD began 18 scans and 40 guesses with the bonds half made, and refined the lowest, which it also tried at 24 other places. Another learned potential climbed from 32 copies of the lowest tops. DFT tried 3 of the lowest paths, and a lower one may exist. Moves between sites and conformers are taken to be faster than the step. One calculator jumped between all these structures, which is the likely cause of any warning on its trajectory's energy.", "known_errors": ["Against 15 barriers of small molecules on Ru, Rh, Ir and NiAl, derived from measurements (three are those of functionals that match molecular beams, one of them RPBE), the mean absolute error was 0.41 eV (46% of the mean size) in rev-vdW-DF2, 0.50 (55%) in r²SCAN+rVV10, 0.35 (39%) in optB88-vdW and 0.16 (18%) in RPBE. On average rev-vdW-DF2 put the 7 from the gas 0.56 eV (77%) too low, the 5 splittings on the surface 0.29 eV (31%) too low and the 3 recombinations 0.28 eV (22%) too high. In rev-vdW-DF2, 29 differences between them of over 0.2 eV (0.87 on average) were 58% off, and 86% had the right sign. So rev-vdW-DF2 missed our pass mark (0.2 eV and 25%, with differences under 50% off and 85% right in sign). RPBE met it. Trends between faces are barely tested. No measured case had a halogen, a precursor or a large ligand, or was on Mo or a silicide.", "A random 162 steps were searched again on PET-MAD alone, about three times as hard and from another seed. In rev-vdW-DF2 its top was over 0.1 eV lower (about 14% of a typical barrier) in 24, and that much higher in 11. Only 10 of the lower ones were converged saddles that lead to the products, and those were at most 0.5 eV lower.", "As a test of the program alone, VASP made r²SCAN+rVV10 single points on the same structures for 1099 steps of smaller fragments without spin. Its barriers differed from our DFT code's by a mean 0.004 eV (0.6% of their mean size), and by at most 0.03."], "outcome": "The top is a saddle that was converged on DFT's forces, with a negative curvature along its mode. DFT relaxations from its two sides gave the structures before and after it. Those could stop at 0.05 eV/Å, so either may be a shelf and no true minimum.", "top_above_the_reactants_eV": {"rev-vdW-DF2": 0.15, "r²SCAN+rVV10": 0.22, "optB88-vdW": 0.14, "RPBE": 0.14, "range": "0.08 eV, 49% of their mean size (0.08 eV without RPBE)"}, "top_above_the_free_molecule_eV": {"rev-vdW-DF2": -0.68, "r²SCAN+rVV10": -0.84, "optB88-vdW": -0.7, "RPBE": 0.34, "range": "1.18 eV, 184% of their mean size (0.16 eV without RPBE)", "signs": "differ, but only by RPBE's"}, "reaction_energy_eV": {"rev-vdW-DF2": -0.44, "r²SCAN+rVV10": -0.44, "optB88-vdW": -0.45, "RPBE": -0.58, "range": "0.14 eV, 29% of their mean size (0.01 eV without RPBE)", "signs": "agree"}, "rates": {"about": "By transition-state theory, at kT/h over the highest in free energy of the top and the two sides, with no tunnelling, diffusion or count of equivalent paths. Where two fragments meet, a constant is per site, and is to be multiplied by both coverages. The adsorbate's atoms vibrate harmonically on a rigid slab, with imaginary modes and those under 50 cm⁻¹ raised to that, which understates the entropy of what is loosely bound.", "°C": [200, 300, 400], "forward": {"rev-vdW-DF2_zero_point_change_to_the_top_eV": -0.02, "rev-vdW-DF2_prefactor_over_the_top_at_300_°C_per_s": "6.5e+12", "log10_rate_constant_per_s": {"rev-vdW-DF2": [11.4, 11.7, 11.9], "r²SCAN+rVV10": [10.7, 11.1, 11.4], "optB88-vdW": [11.5, 11.8, 11.9], "RPBE": [11.5, 11.8, 12.0], "range": [0.8, 0.7, 0.6], "range_without_RPBE": [0.8, 0.7, 0.5]}}, "backward": {"rev-vdW-DF2_zero_point_change_to_the_top_eV": 0.0, "rev-vdW-DF2_prefactor_over_the_top_at_300_°C_per_s": "8.2e+11", "log10_rate_constant_per_s": {"rev-vdW-DF2": [5.6, 6.7, 7.5], "r²SCAN+rVV10": [4.9, 6.1, 6.9], "optB88-vdW": [5.6, 6.7, 7.5], "RPBE": [4.3, 5.6, 6.5], "range": [1.3, 1.1, 1.0], "range_without_RPBE": [0.7, 0.6, 0.6]}}, "from_the_gas": {"about": "Of an ideal gas that is trapped at every collision, and then either leaves or takes this step, on 15 sites a nm².", "collisions_per_site_and_s_at_10_Pa": [7900.0, 7200.0, 6600.0], "log10_chance_per_collision": {"rev-vdW-DF2": [0.0, 0.0, 0.0], "r²SCAN+rVV10": [0.0, 0.0, 0.0], "optB88-vdW": [0.0, 0.0, 0.0], "RPBE": [-7.7, -7.0, -6.4], "range": [7.7, 7.0, 6.4], "range_without_RPBE": [0.0, 0.0, 0.0]}}}, "in_rev-vdW-DF2": {"apart": {"POF3*": "O to 2 Rh; P to 2 Rh", "PF3*": "P to 1 Rh", "O*": "O to 4 Rh"}, "along_the_path": {"before": {"eV_against_the_top_on_the_structures_mesh": -0.12, "parting_O1–P2_Å": 1.76, "bonded": "O to 2 Rh; P to 2 Rh"}, "top": {"eV_against_the_top_on_the_structures_mesh": 0.0, "parting_O1–P2_Å": 2.18, "bonded": "O to 2 Rh; P to 2 Rh"}, "after": {"eV_against_the_top_on_the_structures_mesh": -0.22, "parting_O1–P2_Å": 3.13, "bonded": "O to 2 Rh; P to 2 Rh"}}, "at_the_top": {"bonds_to_the_slab_Å": {"O1–Rh(s)": [1.95, 1.95], "P2–Rh(s)": [2.43, 2.43]}, "own_bonds_Å": {"O1–P2": 2.18, "P2–F3": 1.62, "P2–F4": 1.59, "P2–F5": 1.59}, "bader_charge_e": -0.75, "bader_charges_e": {"O1": -0.8, "P2": 2.42, "F3": -0.8, "F4": -0.79, "F5": -0.78}, "work_function_eV": {"clean": 5.37, "with_it": 5.89}, "d_band_centre_of_the_bonded_atoms_when_clean_eV": -1.69, "largest_move_of_a_slab_atom_Å": 0.12, "wavenumbers_cm-1": "189i 53 87 100 164 166 203 328 342 439 473 504 701 771 774", "structure_Å": "O1 0.00 0.00 1.42; P2 0.00 2.09 2.03; F3 0.00 3.60 2.62; F4 -1.19 1.60 2.97; F5 1.19 1.61 2.97; Rh(s) -1.40 -0.29 0.10; Rh(s) 1.40 -0.29 0.10; Rh(s) -1.34 2.43 0.03; Rh(s) 1.34 2.43 0.02"}}, "notes": ["In RPBE the reactant lies above the free molecule at this structure, so that method's rates here mean little.", "No barrier was sought between the gas and its adsorbed state."], "run_times": ["a search for a fragment's poses with the learned potential PET-MAD (85 atoms): 1,058 s on 16 vCPUs (Intel Xeon).", "a search for a step's saddles with the learned potential PET-MAD (85 atoms): 988 s on 16 vCPUs (Intel Xeon).", "rev-vdW-DF2 search for a saddle and its ends in our DFT code, with the learned potential PET-MAD choosing the steps, 2 runs (85 atoms): 1,516 to 1,630 s each on 16 vCPUs (Intel Xeon).", "rev-vdW-DF2 relaxation of a slab in our DFT code (80 atoms): 67 s on 16 vCPUs (Intel Xeon).", "rev-vdW-DF2 single point on a slab in our DFT code, with a search for lower electronic states, 3 runs (80 to 85 atoms): 36 to 1,045 s each on 16 vCPUs (AMD EPYC, Intel Xeon).", "r²SCAN+rVV10 single point on a slab in our DFT code, with a search for lower electronic states, 2 runs (80 to 85 atoms): 157 to 288 s each on 16 vCPUs (AMD EPYC, Intel Xeon).", "optB88-vdW single point on a slab in our DFT code, with a search for lower electronic states, 2 runs (80 to 85 atoms): 56 to 129 s each on 16 vCPUs (AMD EPYC, Intel Xeon).", "RPBE single point on a slab in our DFT code, with a search for lower electronic states, 2 runs (80 to 85 atoms): 91 to 153 s each on 16 vCPUs (Intel Xeon).", "searches for saddles and their ends with a learned potential, and not DFT (85 atoms): 11 s on one shared H100.", "rev-vdW-DF2 force constants of an adsorbate by finite differences in our DFT code (85 atoms): 513 s on 16 vCPUs (AMD EPYC)."]}